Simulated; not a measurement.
{"formula": "Sc2RhGe2", "space_group": "C2/m", "property": "plasma frequency and Fermi velocity", "method": {"name": "r²SCAN", "program": "The DFT code and BoltzTraP2 26.3.1", "known_error": "In our tests on 28 metals, its plasma frequencies missed the measured ones by 13% in the median and were mostly too high, most of all in the magnets Fe and FeSn, at 1.7 and 2.6 times the measured."}, "notes": ["BoltzTraP2 interpolated the bands from 884 irreducible k-points. The sums over the Fermi surface are at 300 K, without spin–orbit coupling. The plasma frequency is Drude's, unscreened. All electrons are taken to have one mean free path λ, which isn't calculated. Correlations that make electrons heavier are left out."], "caution": "The crystal's structure or ground state is in some doubt; see the notes after the results.", "structure": {"cell": {"a": 10.203, "b": 4.088, "c": 9.667, "beta": 117.38}, "sites": [["Sc", "4i", 0.0052, 0, 0.3302], ["Sc", "4i", 0.179, 0, 0.1101], ["Rh", "4i", 0.2814, 0, 0.64], ["Ge", "4i", 0.3612, 0, 0.4269], ["Ge", "4i", 0.4715, 0, 0.1182]], "relaxed_in": "r²SCAN", "starting_structure": "a calculated one from the Alexandria database"}, "values": {"plasma_frequency_eV": 2.62, "rms_fermi_velocity_1e5_m_per_s": 3.41, "resistivity_times_mean_free_path_1e-16_ohm_m2": 25.6, "lowest_plasma_frequency_eV": 2.07, "highest_plasma_frequency_eV": 3.0, "resistivity_times_mean_free_path_along_best_axis_1e-16_ohm_m2": 19.6, "resistivity_times_mean_free_path_along_worst_axis_1e-16_ohm_m2": 38.7}, "ground_state": {"method": "r²SCAN", "program": "dft", "energy_above_hull_meV_per_atom": 24, "magnetic_order": "none"}, "notes_on_the_results": {"notes": ["The plasma frequency is 3.00 eV along b, 2.71 along [10−1] and 2.07 at 4° from [101], with a root mean square of 2.62. On their own k-mesh, these sums have 0.41 states per eV and atom at the Fermi level.", "The resistivity times λ is 19.6 × 10⁻¹⁶ Ω m² along b, 24.9 along [10−1] and 38.7 at 4° from [101], with a harmonic mean of 25.6.", "The remaining notes are on the crystal's structure and ground state.", "Another structure of this formula, one from OQMD in space group P4/mbm, lies 13 meV per atom below the crystal."]}, "run_times": {"this_property": ["r²SCAN single point with band energies, 5 runs (10 atoms, 288 k-points): from 10 s (bands at 134 k-points) to 29 s (bands at 884 k-points) on 16 vCPUs, summing to 88 s.", "BoltzTraP2, band interpolation and Boltzmann transport, 3 runs (10 atoms, 7 bands): from 3 s (134 irreducible k-points) to 5 s (884 irreducible k-points) on 4 vCPUs (Intel Xeon), summing to 11 s.", "Together these used 24 vCPU-minutes."]}}